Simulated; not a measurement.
{"material": "amorphous SiO₂/largely crystalline HfO₂ with an oxide layer of 75% Ac and 25% Lu", "family": "dipole layers between amorphous silica and largely crystalline hafnia", "design": {"dopant": "Ac", "codopant": "Lu", "share": 25}, "added_cations_1e14_per_cm2": {"Ac": 5.44, "Lu": 1.81}, "method": "Learned potentials made this structure. NEP89 quenched the two films, and PET-MAD relaxed them, and then, with every mass set to 25 u, melted the middle of the stack at 5000 K, held it at 3200 K for 4.5 ps, cooled it to 1400 K in 9 ps and then to 100 K, and relaxed it. r²SCAN at 500 eV (PAW, Γ point, dipole correction) then relaxed it for up to 12 steps, towards 0.12 eV/Å. Atoms tagged 0 stayed where the potentials put them, and those tagged 2 moved as one body. The undoped stacks' and crystalline oxides' values were calculated beforehand in the DFT code, with the same PAW files. A threshold shift is the vacuum step of a blank, which is the same stack with a layer of HfO₂, less this stack's.", "check_against_measurements": "This method missed its check: for six elements, differences between mean shifts were 0.32 V off, where 0.25 was allowed and predicting no change gives 0.44. That supports a large change's direction, and not its size. The other quantities are unchecked. No measured shift was compared for Ac. No measured shift was compared for Lu.", "limits": "There is no silicon channel, gate metal or fixed charge, and the layer was put at the interface by hand. The potentials have no explicit long-range electrostatics. PET-MAD's energies favour large dipoles more than r²SCAN's do, so it probably exaggerates differences between layers. The slab's free faces can set its gap. The melt's height is fixed by an assumed volume for each oxide, which the added thickness mostly repeats.", "note": "This is one small glass. Its step scatters from glass to glass by 0.6 to 1.2 V, depending on the layer, so only the mean of many is a prediction. A state's shares are as the DFT code divides it among the atoms, and another division would give other shares.", "zero_of_the_shifts": "The blank only adds HfO₂ to HfO₂, which should shift nothing, yet its vacuum step lies 0.26 ± 0.05 V from that of the stack with no layer, for an unknown cause. So the zero of these shifts is unsure by about that much, and those from the blank were mostly more negative than the measured ones.", "threshold_shift_of_all_cells_V": {"mean": -0.499, "standard_error": 0.071, "cells": 128, "mean_from_the_stack_with_no_layer": -0.234}, "r2SCAN": {"vacuum_step_hafnia_less_silica_eV": -1.423, "slab_gap_eV": 3.589, "highest_filled_state_shares": {"O": 0.92, "Si": 0.0, "Hf": 0.02, "Ac": 0.02, "Lu": 0.04}, "lowest_empty_state_shares": {"O": 0.44, "Si": 0.0, "Hf": 0.55, "Ac": 0.01, "Lu": 0.0}, "threshold_shift_V": 0.009, "largest_force_left_eV_per_angstrom": 0.236, "dopants": {"Ac": {"effective_coordination_number": 6.24, "oxygen_bond_angstrom": 2.583, "share_of_its_oxygens_on_Si": 0.4, "share_of_its_oxygens_on_Hf": 0.67}, "Lu": {"effective_coordination_number": 4.74, "oxygen_bond_angstrom": 2.174, "share_of_its_oxygens_on_Si": 0.45, "share_of_its_oxygens_on_Hf": 0.64}}, "Si_O_Si_bridges": 42, "oxygens_on_one_Si": 12, "O_O_bonds": 0}, "structure_from_the_learned_potentials": {"cell_angstrom": [10.5, 10.5, 30.0], "elements": "O O O O O Si Si O Si Si Si O Si Si O O O Si O Si Si O O Si Si Si O O O O O Si O O O O O O O O Si O O O Si O O O O O O O O Si O O O Si Si O Si Si Si O Si O Si O O O O O Hf O O O Hf O Hf O O O O O O O Hf O O O Hf Hf O O O O Hf O O O O O O Hf Hf O Hf O Hf O O Hf O O Hf Hf O O Hf O Hf O Hf O Hf O Hf O O Hf O Hf O O Hf O O O O O O O Hf Hf O Ac O Ac O O O O O Lu Ac Lu Ac O O O Ac O O Ac", "tags": "10101100000011110010110100110001001100111010000101011100101101001011011021122222121211221221222121211111111222211122211221121112221212122121121111111111111111111111", "positions_angstrom": [[9.804, 7.212, 10.726], [6.463, 9.793, 5.43], [8.272, 5.822, 12.439], [7.145, 3.904, 5.811], [3.881, 8.374, 14.438], [9.364, 0.734, 9.185], [5.062, 9.721, 6.268], [4.737, 3.018, 6.354], [2.286, 0.317, 6.348], [1.471, 7.931, 7.617], [6.609, 5.971, 8.704], [3.157, 4.156, 8.084], [0.192, 8.535, 10.361], [9.647, 5.773, 11.505], [9.873, 9.867, 9.899], [10.328, 3.083, 14.662], [5.326, 6.929, 8.329], [5.747, 4.28, 6.546], [4.877, 2.354, 11.353], [3.699, 2.698, 7.544], [0.29, 9.681, 13.053], [5.818, 4.604, 12.279], [3.79, 0.089, 5.712], [6.679, 5.933, 11.905], [8.681, 3.822, 6.379], [6.807, 9.943, 8.698], [0.876, 0.653, 13.294], [3.758, 0.186, 10.451], [4.597, 8.189, 6.159], [6.177, 4.528, 8.097], [0.676, 4.201, 8.723], [3.888, 1.778, 10.215], [8.748, 3.639, 7.999], [8.982, 10.395, 5.491], [9.273, 4.595, 10.451], [6.758, 6.036, 10.298], [1.889, 9.407, 7.06], [8.011, 6.479, 7.983], [9.816, 2.121, 9.923], [7.729, 0.697, 9.218], [2.192, 4.16, 9.435], [4.516, 2.015, 8.763], [4.519, 2.862, 13.828], [9.978, 0.842, 7.708], [9.97, 1.032, 6.092], [5.452, 10.163, 7.808], [8.366, 7.775, 5.668], [2.471, 5.194, 10.607], [2.732, 6.909, 7.365], [0.698, 8.534, 14.2], [0.962, 0.732, 5.484], [6.361, 9.483, 14.614], [2.887, 2.621, 15.789], [4.299, 2.003, 15.231], [9.45, 2.54, 5.732], [2.49, 1.681, 7.222], [4.12, 0.443, 14.782], [7.912, 9.303, 6.009], [4.724, 9.459, 10.969], [6.168, 9.4, 10.126], [9.066, 6.73, 6.723], [4.815, 9.624, 14.088], [4.341, 6.862, 7.02], [4.889, 5.607, 6.114], [5.609, 3.045, 12.613], [9.337, 5.275, 6.041], [9.756, 3.632, 9.258], [3.939, 8.114, 11.12], [0.046, 7.358, 7.053], [1.254, 8.108, 9.225], [1.017, 8.918, 11.721], [7.828, 9.237, 7.643], [9.53, 9.406, 23.03], [9.39, 0.538, 18.615], [3.983, 2.261, 20.799], [0.142, 0.656, 22.75], [6.861, 7.656, 24.12], [5.71, 2.406, 24.56], [4.27, 2.404, 23.04], [2.902, 9.398, 24.502], [9.171, 5.861, 20.93], [0.457, 5.907, 24.566], [8.901, 4.696, 18.627], [5.71, 5.91, 24.56], [5.571, 2.128, 16.211], [3.621, 7.82, 18.815], [6.862, 4.157, 24.126], [2.9, 5.901, 24.514], [1.116, 4.18, 17.368], [0.143, 4.154, 22.753], [9.527, 2.406, 23.032], [0.309, 9.69, 19.083], [2.864, 0.655, 22.555], [5.39, 4.154, 22.744], [2.901, 2.397, 24.519], [1.629, 0.928, 19.088], [9.528, 5.906, 23.028], [9.36, 2.457, 20.94], [0.458, 2.404, 24.57], [1.833, 6.725, 16.689], [9.692, 6.365, 16.342], [7.317, 2.341, 19.381], [7.349, 4.646, 15.18], [4.314, 4.175, 20.124], [8.378, 2.94, 14.743], [2.523, 4.965, 14.365], [0.132, 8.137, 16.059], [5.391, 7.652, 22.734], [4.273, 5.902, 23.039], [2.867, 7.642, 22.554], [8.149, 2.41, 24.498], [8.544, 7.624, 20.349], [8.487, 2.557, 16.68], [8.259, 0.936, 14.726], [1.61, 7.652, 24.139], [1.608, 4.151, 24.146], [8.118, 4.156, 22.541], [9.872, 7.824, 18.775], [2.834, 4.856, 16.324], [8.117, 0.66, 22.54], [6.858, 0.657, 24.123], [6.813, 7.254, 19.564], [2.909, 0.525, 20.526], [8.149, 9.407, 24.49], [2.548, 7.347, 20.412], [4.283, 9.566, 20.77], [8.223, 0.835, 20.285], [2.865, 4.144, 22.562], [0.459, 9.404, 24.567], [4.274, 9.403, 23.032], [9.362, 9.482, 20.829], [1.61, 0.652, 24.141], [0.967, 9.57, 17.188], [0.146, 7.657, 22.745], [8.166, 4.024, 20.376], [5.71, 9.406, 24.553], [8.15, 5.91, 24.492], [1.671, 9.241, 20.511], [8.12, 7.654, 22.538], [6.88, 10.052, 19.523], [3.986, 5.98, 20.921], [5.388, 0.656, 22.738], [0.039, 5.721, 18.089], [5.475, 8.656, 19.281], [4.552, 5.954, 16.34], [7.598, 7.017, 14.778], [9.192, 9.55, 12.778], [7.348, 0.147, 16.812], [5.471, 8.99, 17.337], [7.017, 2.337, 12.989], [6.226, 4.518, 19.988], [3.967, 4.13, 18.229], [8.802, 8.855, 15.978], [3.74, 7.846, 16.606], [1.536, 3.089, 13.104], [7.454, 0.11, 13.046], [0.489, 1.957, 16.917], [2.467, 2.643, 10.24], [5.199, 10.007, 12.5], [0.379, 5.394, 12.443], [2.616, 6.791, 12.516], [6.153, 7.11, 12.828], [1.303, 6.119, 19.639], [6.497, 4.085, 17.401]]}, "structure_after_r2SCAN": {"cell_angstrom": [10.5, 10.5, 30.0], "elements": "O O O O O Si Si O Si Si Si O Si Si O O O Si O Si Si O O Si Si Si O O O O O Si O O O O O O O O Si O O O Si O O O O O O O O Si O O O Si Si O Si Si Si O Si O Si O O O O O Hf O O O Hf O Hf O O O O O O O Hf O O O Hf Hf O O O O Hf O O O O O O Hf Hf O Hf O Hf O O Hf O O Hf Hf O O Hf O Hf O Hf O Hf O Hf O O Hf O Hf O O Hf O O O O O O O Hf Hf O Ac O Ac O O O O O Lu Ac Lu Ac O O O Ac O O Ac", "tags": "10101100000011110010110100110001001100111010000101011100101101001011011021122222121211221221222121211111111222211122211221121112221212122121121111111111111111111111", "positions_angstrom": [[9.786, 7.31, 10.743], [6.463, 9.793, 5.43], [8.206, 5.858, 12.39], [7.145, 3.904, 5.811], [3.761, 8.336, 14.252], [9.352, 0.774, 9.185], [5.062, 9.721, 6.268], [4.737, 3.018, 6.354], [2.286, 0.317, 6.348], [1.471, 7.931, 7.617], [6.609, 5.971, 8.704], [3.157, 4.156, 8.084], [0.204, 8.607, 10.374], [9.582, 5.855, 11.487], [9.897, 9.925, 9.875], [10.172, 3.069, 14.237], [5.326, 6.929, 8.329], [5.747, 4.28, 6.546], [4.629, 2.187, 11.366], [3.699, 2.698, 7.544], [0.298, 9.606, 13.083], [5.876, 4.413, 11.967], [3.79, 0.089, 5.712], [6.638, 5.839, 11.859], [8.681, 3.822, 6.379], [6.807, 9.943, 8.698], [0.863, 0.489, 13.681], [3.674, 0.042, 10.222], [4.597, 8.189, 6.159], [6.177, 4.528, 8.097], [0.676, 4.201, 8.723], [3.776, 1.642, 10.126], [8.748, 3.639, 7.999], [8.982, 10.395, 5.491], [9.226, 4.695, 10.382], [6.761, 6.107, 10.275], [1.889, 9.407, 7.06], [8.011, 6.479, 7.983], [9.788, 2.167, 9.929], [7.716, 0.712, 9.201], [2.176, 4.057, 9.414], [4.516, 2.015, 8.763], [4.62, 2.878, 13.76], [9.978, 0.842, 7.708], [9.97, 1.032, 6.092], [5.452, 10.163, 7.808], [8.366, 7.775, 5.668], [2.482, 4.941, 10.691], [2.732, 6.909, 7.365], [0.583, 8.28, 14.048], [0.962, 0.732, 5.484], [6.208, 9.468, 14.417], [2.783, 2.538, 15.49], [4.208, 1.91, 15.02], [9.45, 2.54, 5.732], [2.49, 1.681, 7.222], [3.94, 0.409, 14.462], [7.912, 9.303, 6.009], [4.654, 9.34, 10.78], [6.181, 9.36, 10.086], [9.066, 6.73, 6.723], [4.679, 9.592, 13.87], [4.341, 6.862, 7.02], [4.889, 5.607, 6.114], [5.578, 2.924, 12.443], [9.337, 5.275, 6.041], [9.736, 3.678, 9.262], [3.913, 7.972, 10.826], [0.046, 7.358, 7.053], [1.233, 8.12, 9.218], [1.101, 9.026, 11.685], [7.828, 9.237, 7.643], [9.391, 9.184, 22.666], [9.318, 0.265, 18.236], [3.84, 2.041, 20.455], [0.004, 0.434, 22.387], [6.723, 7.433, 23.757], [5.571, 2.184, 24.196], [4.132, 2.182, 22.677], [2.763, 9.175, 24.139], [9.009, 5.65, 20.591], [0.319, 5.684, 24.202], [8.756, 4.452, 18.337], [5.572, 5.687, 24.196], [5.386, 1.873, 16.107], [3.42, 7.652, 18.528], [6.724, 3.934, 23.762], [2.762, 5.678, 24.15], [0.993, 3.841, 17.011], [0.005, 3.932, 22.39], [9.389, 2.184, 22.669], [0.267, 9.452, 18.684], [2.726, 0.432, 22.192], [5.252, 3.932, 22.381], [2.763, 2.174, 24.155], [1.606, 0.6, 18.644], [9.39, 5.684, 22.665], [9.247, 2.204, 20.603], [0.32, 2.181, 24.206], [1.582, 6.409, 16.482], [9.44, 6.034, 16.104], [7.224, 2.052, 19.016], [7.055, 4.452, 14.876], [4.175, 3.955, 19.797], [8.245, 2.879, 14.417], [2.517, 4.903, 14.14], [-0.227, 7.803, 15.811], [5.253, 7.43, 22.371], [4.134, 5.68, 22.676], [2.729, 7.42, 22.191], [8.01, 2.187, 24.134], [8.424, 7.398, 19.92], [8.372, 2.479, 16.342], [8.253, 0.833, 14.49], [1.472, 7.429, 23.776], [1.47, 3.929, 23.782], [7.979, 3.934, 22.178], [9.767, 7.584, 18.405], [2.734, 4.706, 16.106], [7.979, 0.438, 22.177], [6.72, 0.434, 23.76], [6.704, 6.976, 19.088], [2.81, 0.277, 20.145], [8.011, 9.184, 24.127], [2.369, 7.097, 20.092], [4.195, 9.349, 20.427], [8.161, 0.563, 19.911], [2.727, 3.921, 22.198], [0.321, 9.181, 24.204], [4.136, 9.18, 22.668], [9.266, 9.232, 20.484], [1.472, 0.43, 23.778], [1.021, 9.102, 16.85], [0.007, 7.434, 22.382], [8.049, 3.764, 20.043], [5.572, 9.184, 24.19], [8.011, 5.688, 24.129], [1.544, 9.012, 20.2], [7.982, 7.432, 22.175], [6.778, 9.754, 19.228], [3.868, 5.777, 20.572], [5.25, 0.434, 22.375], [-0.055, 5.354, 17.729], [5.349, 8.392, 18.905], [4.35, 6.033, 16.078], [6.699, 6.916, 15.018], [9.261, 9.583, 12.585], [7.207, 0.088, 16.574], [5.25, 8.793, 16.99], [6.973, 2.142, 12.699], [6.095, 4.214, 19.709], [3.868, 4.008, 17.907], [8.522, 8.631, 15.777], [3.248, 7.854, 16.386], [1.518, 3.203, 12.817], [7.432, -0.056, 12.85], [0.412, 1.58, 16.164], [2.341, 2.467, 10.075], [5.064, 9.896, 12.296], [0.358, 5.433, 12.334], [2.598, 6.797, 12.415], [5.876, 6.874, 12.793], [1.16, 5.835, 19.342], [6.463, 3.863, 17.152]]}, "run_times": ["melt and quench of 2 cells with the learned potential PET-MAD, 64 runs (164 atoms): 3,224 to 7,169 s each on 4 vCPUs (AMD EPYC, Intel Xeon).", "r²SCAN relaxation, 128 runs (164 atoms): 343 to 2,541 s each on 16 vCPUs (AMD EPYC, Intel Xeon).", "HSE06 single point, 4 runs (164 atoms): 760 to 2,092 s each on 16 vCPUs (AMD EPYC, Intel Xeon)."]}